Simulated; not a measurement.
{"property": "migration barrier of a dopant or an impurity", "host": "ZrO2", "host_structure": "monoclinic", "guest": "Ni", "defect": "interstitial Ni", "charge": 0, "unpaired_electrons": 0, "choice_of_charge": "A rough first look in r²SCAN tried the charges +2, +1 and 0. This one was taken as the lowest of those over part of the gap. It needn't be the stable one at a given Fermi level.", "definition": "The highest point of the lowest path that was found on which the guest can travel without end in at least one direction, counted from the defect's lowest form (a form is a relaxed local minimum), at a fixed charge and spin. As for diffusion in equilibrium, the path needn't pass through that form, though a guest that starts there has to get out of it first. The guest may take a host atom's site while that atom stays beside it (within 3.3 Å for the lowest form, unless the path has a lower one, and about 4.7 Å on the way, or 0.3 Å more in the larger cell). It leaves out the energy to form the defect, and any trapping at others.", "method": "Plane-wave PAW DFT in our DFT code, on the host's r²SCAN lattice, with the supercell fixed and all atoms free. Forms were relaxed from many starts and joined by climbing-image elastic bands, in r²SCAN at 420 eV, in 96 sites with one mean-value k-point. The search then went on from its low forms and hops in 240 sites with the Γ point. In all it took 85 relaxations and 36 bands in r²SCAN. r²SCAN's barrier is from single points on the deciding structures, at 520 eV with one mean-value k-point. HSE06's adds to each of those the change from r²SCAN to HSE06 in the 96-site cell, where both relaxed the forms and the bands. HSE06 had no search of its own. The barrier has no spin polarisation. Single points at 420 eV, with the searches' k-points, then tested the lowest form and the highest saddle against r²SCAN's triplet and, if that lay under 2.5 eV above, against a start with opposite spins. Warnings about magnetism can come from those. There is no zero-point, thermal, spin–orbit or added dispersion term.", "known_errors": "Against measured barriers of interstitials, r²SCAN missed 13 in covalent semiconductors, mostly silicon, by 0.11 eV on average (at worst 0.75 too low); 5 of H, Li and He in TiO₂, SnO₂ and In₂O₃ by 0.42 eV on average (at worst 1.15 too low); and 10 loosely measured ones, most in nitrides, by 0.43 eV on average (at worst 1.15 too low). HSE06 did about as well. None was of a halogen or in HfO₂, ZrO₂ or Al₂O₃, and a measured barrier can include trapping or be along a harder direction. The search can miss a lower form or path. A second one, with other random starts and twice the effort, moved 3 of 97 barriers by over 0.1 eV. VASP, on the same structures, came within 0.02 eV of 18 r²SCAN barriers of closed-shell defects in hosts with a gap, on average, and 0.11 at worst.", "migration_barrier_eV": {"r2SCAN": 1.69, "HSE06": 1.64}, "r2SCAN_barrier_is_for_travel": "within the (1 0 0) plane", "directions": {"about": "These are r²SCAN's as relaxed, and those by extent count from form A. Directions and planes are in the conventional cell, and stand for their equivalents, which together may span more dimensions than one path does. All but the lowest had a lighter search, and so are upper bounds.", "r2SCAN_barriers_by_extent_of_travel_eV": {"within the (1 0 0) plane": 1.69, "in all three dimensions": 2.91}}, "path": {"about": "Structures and energies here are r²SCAN's as relaxed, before the final single points, and energies count from form A. A letter stands for all of a form's copies by symmetry, and a hop may be taken either way. Up to five of the lowest forms are listed, with those on the path. Other atoms than those named may lie well off their sites.", "forms": {"A": {"r2SCAN_energy_eV": 0.0, "is": "Ni between the sites. Nearest to the guest are 3 O at 1.86 to 2.02 Å and 1 O at 2.30 Å."}, "B": {"r2SCAN_energy_eV": 2.05, "is": "Ni between the sites. Nearest to the guest are 2 O at 1.81 to 1.82 Å."}}, "hops": [{"hop": 1, "between": ["A", "A"], "largest_moves": "Ni by 3.3 Å", "r2SCAN_energies_along_it_eV": [0.0, 0.3, 0.55, 1.3, 1.69, 1.48, 0.79, 0.23, 0.0], "is_the_highest": true}], "a_sequence_of_hops_that_repeats": [1], "at_the_highest_saddle": "Nearest to the guest are 4 O at 1.83 to 2.13 Å."}, "r2SCAN_as_relaxed_by_sites_in_the_supercell_eV": {"96": 1.72, "240": 1.7, "96, for the larger cell's form and saddle": 1.72}, "structures": {"about": "The cells are the host's r²SCAN ones. The atoms are those within 4.5 Å of the guest, in Å from it, as r²SCAN relaxed them. The saddle needn't lie beside the lowest form.", "space_group": "P2_1/c (14)", "conventional_cell_ang": [[5.154, 0.0, 0.0], [0.0, 5.226, 0.0], [-0.872, 0.0, 5.259]], "supercell_ang": [[-3.41, 10.451, -10.518], [3.41, 10.451, 10.518], [14.59, 0.0, 5.259]], "lowest_form": ["Ni 0.00 0.00 0.00", "O 0.87 1.31 -1.00", "O -1.44 -0.88 0.91", "O 1.39 -1.47 -0.06", "O -1.07 -1.06 -1.74", "Zr -0.85 0.62 2.39", "Zr -0.41 -2.58 -0.31", "Zr 2.60 0.14 -0.72", "Zr -2.62 0.17 -0.72", "Zr -0.46 2.73 -0.21", "O -2.13 1.70 0.77", "O 0.89 -0.52 2.64", "O 0.28 2.23 1.75", "O -1.53 1.69 -1.94", "Zr 0.03 0.58 -2.95", "O 1.77 -0.50 -2.62", "Zr 2.08 -2.05 1.94", "O 0.34 -3.14 1.63", "O 3.18 1.63 0.71", "O 3.66 -0.91 0.94", "O -3.80 -1.38 0.01", "O 1.31 3.84 0.02", "Zr -3.08 -2.02 1.92", "O -1.94 -0.98 3.56", "O -1.99 -3.61 0.71", "O 0.78 -4.06 -1.00", "Zr 2.07 3.21 1.93", "O -3.39 -0.51 -2.63", "O -1.55 -3.57 -1.93", "O 1.22 2.09 -3.62", "O 3.62 1.70 -1.93", "O -0.62 -0.90 -4.34", "O -0.09 1.23 4.30"], "highest_saddle": ["Ni 0.00 0.00 0.00", "O 1.76 -0.32 0.38", "O -1.08 -0.71 -1.32", "O -1.40 0.38 1.40", "O -0.42 2.07 -0.24", "Zr 0.87 -1.83 -1.11", "Zr 0.39 1.51 1.79", "Zr -2.22 0.98 -0.60", "O 1.96 -0.15 -2.28", "O 1.07 -0.09 3.04", "O 1.95 2.48 0.67", "Zr 3.12 0.92 -0.60", "O -0.33 -3.30 -0.34", "O -0.78 -2.32 2.31", "Zr -2.52 -1.25 2.04", "O 1.99 -2.82 0.62", "Zr 2.67 -1.27 2.05", "O -3.69 -0.20 0.40", "Zr 0.83 3.53 -1.00", "O 0.10 -2.37 -2.99", "Zr -1.67 -1.25 -3.24", "O -0.80 2.98 2.39", "O 2.41 2.41 -1.98", "O -0.46 0.26 -3.92", "O -3.30 -0.10 -2.26", "O 0.08 2.86 -2.91", "Zr 1.28 1.35 -3.64", "O -3.21 2.52 0.63", "O 3.90 0.27 1.36", "O -2.76 2.44 -2.01", "Zr 0.40 -3.86 1.60", "O -3.17 -2.73 0.62", "O 2.50 -2.86 -2.06", "O -1.77 -0.60 3.97", "O 1.56 2.48 3.34", "O -2.76 -2.83 -2.02"]}, "warnings_in_any_run_including_those_set_aside": {"cutoff_below_recommended": "The cutoff of 420 eV is below the recommended 500 eV.", "changed_orbitals": "An atom's p, d or f electrons moved to other orbitals or atoms between two SCF runs.", "neb_end_point": "The last end point is at least 2.490 eV higher than another geometry on the same side of the energy maximum, so the barrier from this end point is underestimated.", "neb_electronic_states": "The barrier may be based on energies from two different electronic states.", "lost_moment": "An atom or the cell lost its initial magnetic moment."}, "run_times": ["a first look at one charge, with several r²SCAN relaxations side by side, in our DFT code (97 atoms): 440 s on 16 vCPUs (AMD EPYC).", "a stretch of the search, which is many r²SCAN relaxations and elastic bands, in our DFT code, 2 runs (97 to 241 atoms): 2,231 to 4,964 s each on 16 vCPUs (AMD EPYC).", "r²SCAN single point, in our DFT code, 2 runs (97 atoms): 18 to 21 s each on 16 vCPUs (AMD EPYC).", "r²SCAN single point, at the higher cutoff and on the finer mesh, in our DFT code, 2 runs (241 atoms): 81 to 82 s each on 16 vCPUs (AMD EPYC).", "relaxations in r²SCAN and then in HSE06, in our DFT code (97 atoms): 105 s on 16 vCPUs (AMD EPYC).", "elastic bands in r²SCAN and then in HSE06, with their ends' relaxations, in our DFT code (97 atoms): 714 s on 16 vCPUs (AMD EPYC).", "HSE06 single point, in our DFT code (97 atoms): 101 s on 16 vCPUs (AMD EPYC).", "r²SCAN single points that test a closed shell against spin-polarised states, in our DFT code (241 atoms): 361 s on 16 vCPUs (AMD EPYC).", "r²SCAN and HSE06 single points that test a closed shell against spin-polarised states, in our DFT code, 2 runs (97 atoms): 555 to 655 s each on 16 vCPUs (AMD EPYC)."]}